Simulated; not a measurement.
{"material": "amorphous Zr₀.₆Ta₀.₄O₂.₂ on Si", "family": "amorphous insulators on silicon, germanium and other cubic channels", "design": {"channel": "Si", "host": "Zr", "guest": "Ta", "share": 0.4, "nitrogen": 0}, "what": "one periodic stack of amorphous Zr₀.₆Ta₀.₄O₂.₂ and Si(001), with two interfaces", "formula": "Ta14Zr21O93Si88", "method": "A stack is periodic, with two abrupt interfaces on Si(001), and has no native oxide, interlayer, hydrogen or fixed charge. The insulator has just enough extra anions to take the electrons of the faces' cut bonds. The insulator was melted and quenched between the faces by the learned potential PET-MAD, with every mass set to 25 u, under restraints that keep the channel whole, its back bonds free of anions, the anions apart and the film unpolarised. Then r²SCAN relaxed it for up to about eight steps at one k-point, with the channel's inner planes held, and lined up the two sides by the potentials at their atoms. The insulator's edges are medians over 6 cells of the glass alone, which PET-MAD quenched and r²SCAN relaxed. They are from PBE0 with 1/ε∞ of exact exchange, in one snapshot of PET-MAD's zero-point and 300 K vibrations. The channel's edges are HSE06's at r²SCAN's lattice, with the valence edge raised as spin–orbit coupling raises r²SCAN's. The code is our DFT code, but for the channel's lattice and spin–orbit shift and the glass's ε∞, which are VASP's.", "check_against_measurements": {"summary": "This method failed its check, against internal photoemission from one group on 12 channels and photoemission from seven groups on silicon. Between channels, a change in the insulator's conduction edge over the channel's valence edge was 0.68 eV off (root mean square), where 0.5 was allowed and predicting no change gives 0.70. A change of insulator was 0.69 eV off for electrons, against 0.64, and 0.87 for holes, against 0.92. Without silica, both were about twice as far off as predicting no change. Against internal photoemission, the conduction edges of insulators other than silica lay 0.5 eV too low on silicon, on average, and 0.5 eV too high on germanium. Barriers for holes were 0.7 eV too high on average, and Al₂O₃'s and HfO₂'s on silicon 0.9 to 2.3 eV too high. Nine of the alloy channels weren't compared, SiGe among them. The channel's gap, which the barrier for electrons subtracts, is unchecked, as are the density, the permittivity and the bonds.", "properties": {}}, "caveats": ["The potential feels no long-range field, and it sets where the ions near the interface end up, and so the interface's dipole. Melting eight pairs again in r²SCAN moved their mean barriers by up to 0.7 eV, and the standard errors leave that out.", "A stack has a gap if r²SCAN gives it over 0.3 eV at its one k-point. The others are averaged in, and the mean is unsound if they are the majority.", "By our own rule, a cell is partly crystallised if its cations' strongest Bragg peak is over half a perfect crystal's. Glassy ones have 0.15 to 0.4 of it, and some lie between.", "The hybrid's gaps of these glasses can miss those of real films by about 2 eV either way. Silica's is 9.9 eV against a measured 8.9 (Afanas'ev and Stesmans, 2000)."], "why_null": "On silicon, melts by this potential put the conduction edges of Al₂O₃, AlN and ZrO₂ 0.9 to 1.7 eV below those from internal photoemission, so such melts' barriers are left null where the cations are mostly Al or mostly Zr.", "against_photoemission": "This very pair wasn't compared. In the check's ZrO₂ on Si, the insulator's conduction edge over the channel's valence edge is 0.57 eV below the median of 3 series of measurements (whose values span 1.0 eV), and the barrier for holes is 0.30 eV above the median of 3 series of measurements (whose values span 0.6 eV). This design may miss by another amount.", "this_stack": {"electron_barrier_ev": null, "hole_barrier_ev": null, "r2scan_gap_at_one_k_point_ev": 1.227}, "mean_of_all_stacks": {"electron_barrier_ev": null, "hole_barrier_ev": null, "percent_with_a_gap": 90.0}, "partly_crystallised": false, "strongest_bragg_peak_of_the_cations": 0.259, "mean_atom_of_the_channel_faces": {"bonds_to_insulator_anions": 2.0, "bonds_to_insulator_cations": 0.0, "bonds_along_the_face": 0.0, "share_with_under_four_bonds": 0.0}, "largest_force_left_ev_angstrom": 0.309, "quench_ps": 13.8, "structure_from_learned_potential": {"lattice_angstrom": [[10.88, 0.0, 0.0], [0.0, 10.88, 0.0], [0.0, 0.0, 30.825]], "sites_fractional": [["Si", 0.0025, 0.0067, 0.4386], ["Si", 0.2124, 0.2223, 0.4465], ["Si", 0.9848, 0.4725, 0.442], ["Si", 0.2675, 0.7699, 0.4504], ["Si", 0.4817, 0.9726, 0.4428], ["Si", 0.7749, 0.2707, 0.4394], ["Si", 0.5303, 0.5144, 0.4418], ["Si", 0.7311, 0.7267, 0.445], ["Si", 0.1232, 0.3669, 0.3974], ["Si", 0.3711, 0.1236, 0.4028], ["Si", 0.1255, 0.8668, 0.4001], ["Si", 0.3728, 0.6223, 0.4033], ["Si", 0.6314, 0.3765, 0.3956], ["Si", 0.8721, 0.124, 0.3949], ["Si", 0.6239, 0.8676, 0.3986], ["Si", 0.8762, 0.6216, 0.4004], ["Si", 0.9996, 0.2475, 0.3517], ["Si", 0.2488, 0.9992, 0.3553], ["Si", 0.9989, 0.7469, 0.3548], ["Si", 0.2506, 0.4989, 0.3558], ["Si", 0.4968, 0.2481, 0.3556], ["Si", 0.7455, 0.996, 0.3536], ["Si", 0.4954, 0.7454, 0.3546], ["Si", 0.7535, 0.5027, 0.3525], ["Si", 0.125, 0.125, 0.3088], ["Si", 0.375, 0.375, 0.3088], ["Si", 0.125, 0.625, 0.3088], ["Si", 0.375, 0.875, 0.3088], ["Si", 0.625, 0.125, 0.3088], ["Si", 0.875, 0.375, 0.3088], ["Si", 0.625, 0.625, 0.3088], ["Si", 0.875, 0.875, 0.3088], ["Si", 0.0, 0.0, 0.2647], ["Si", 0.25, 0.25, 0.2647], ["Si", 0.0, 0.5, 0.2647], ["Si", 0.25, 0.75, 0.2647], ["Si", 0.5, 0.0, 0.2647], ["Si", 0.75, 0.25, 0.2647], ["Si", 0.5, 0.5, 0.2647], ["Si", 0.75, 0.75, 0.2647], ["Si", 0.125, 0.375, 0.2206], ["Si", 0.375, 0.125, 0.2206], ["Si", 0.125, 0.875, 0.2206], ["Si", 0.375, 0.625, 0.2206], ["Si", 0.625, 0.375, 0.2206], ["Si", 0.875, 0.125, 0.2206], ["Si", 0.625, 0.875, 0.2206], ["Si", 0.875, 0.625, 0.2206], ["Si", 0.0, 0.25, 0.1765], ["Si", 0.25, 0.0, 0.1765], ["Si", 0.0, 0.75, 0.1765], ["Si", 0.25, 0.5, 0.1765], ["Si", 0.5, 0.25, 0.1765], ["Si", 0.75, 0.0, 0.1765], ["Si", 0.5, 0.75, 0.1765], ["Si", 0.75, 0.5, 0.1765], ["Si", 0.125, 0.125, 0.1324], ["Si", 0.375, 0.375, 0.1324], ["Si", 0.125, 0.625, 0.1324], ["Si", 0.375, 0.875, 0.1324], ["Si", 0.625, 0.125, 0.1324], ["Si", 0.875, 0.375, 0.1324], ["Si", 0.625, 0.625, 0.1324], ["Si", 0.875, 0.875, 0.1324], ["Si", 0.9976, 0.0002, 0.0892], ["Si", 0.2498, 0.2536, 0.0869], ["Si", 0.996, 0.5045, 0.0879], ["Si", 0.253, 0.7507, 0.0884], ["Si", 0.4949, 0.0021, 0.0874], ["Si", 0.7481, 0.2541, 0.089], ["Si", 0.4983, 0.4987, 0.0875], ["Si", 0.7498, 0.7552, 0.0878], ["Si", 0.1198, 0.3803, 0.0441], ["Si", 0.3772, 0.1312, 0.0414], ["Si", 0.1303, 0.8823, 0.0465], ["Si", 0.3741, 0.6242, 0.0431], ["Si", 0.6257, 0.3754, 0.0432], ["Si", 0.8726, 0.1283, 0.0467], ["Si", 0.6204, 0.8773, 0.0439], ["Si", 0.8807, 0.6391, 0.0428], ["Si", 0.0154, 0.2307, 0.0023], ["Si", 0.2273, 0.0263, 0.0004], ["Si", 0.0304, 0.748, 0.999], ["Si", 0.222, 0.5254, 0.0004], ["Si", 0.5207, 0.2353, 0.996], ["Si", 0.7253, 0.0282, 0.0041], ["Si", 0.5263, 0.7236, 0.0008], ["Si", 0.7392, 0.5225, 0.0039], ["Ta", 0.4804, 0.7184, 0.8925], ["Ta", 0.4633, 0.0925, 0.7559], ["O", 0.1729, 0.2484, 0.6806], ["O", 0.7897, 0.7869, 0.4891], ["O", 0.5398, 0.8732, 0.8745], ["O", 0.6668, 0.3, 0.56], ["O", 0.3736, 0.6274, 0.7555], ["O", 0.4471, 0.3798, 0.6135], ["O", 0.0923, 0.7709, 0.8612], ["O", 0.0222, 0.9669, 0.5644], ["Zr", 0.6578, 0.9588, 0.8356], ["Zr", 0.5452, 0.6615, 0.7883], ["O", 0.949, 0.9668, 0.4863], ["Zr", 0.6012, 0.4606, 0.8579], ["O", 0.0656, 0.0873, 0.7543], ["O", 0.0304, 0.0334, 0.8938], ["Zr", 0.8012, 0.4137, 0.7581], ["O", 0.6198, 0.6519, 0.8542], ["O", 0.8783, 0.3718, 0.4559], ["O", 0.9108, 0.5206, 0.7976], ["O", 0.7893, 0.5265, 0.5429], ["Ta", 0.9163, 0.9765, 0.754], ["O", 0.9822, 0.2847, 0.8681], ["O", 0.1833, 0.2045, 0.5851], ["O", 0.5325, 0.5657, 0.558], ["O", 0.3076, 0.4733, 0.5544], ["O", 0.1173, 0.606, 0.796], ["Zr", 0.6595, 0.8475, 0.7142], ["O", 0.2608, 0.3934, 0.7356], ["O", 0.8001, 0.9695, 0.9629], ["O", 0.2181, 0.7404, 0.5], ["Zr", 0.4799, 0.3815, 0.5441], ["O", 0.3306, 0.7013, 0.6692], ["O", 0.7441, 0.0886, 0.8814], ["O", 0.7475, 0.2393, 0.7637], ["O", 0.1253, 0.6357, 0.9878], ["O", 0.9731, 0.5112, 0.8913], ["Ta", 0.7002, 0.1831, 0.7062], ["O", 0.2182, 0.5143, 0.863], ["O", 0.9866, 0.3382, 0.7414], ["O", 0.4616, 0.3532, 0.8543], ["Zr", 0.1027, 0.3367, 0.6222], ["O", 0.2465, 0.0044, 0.5364], ["O", 0.1878, 0.0363, 0.8269], ["O", 0.0625, 0.521, 0.4833], ["O", 0.3806, 0.1426, 0.6445], ["Zr", 0.1508, 0.5632, 0.5384], ["O", 0.5075, 0.2285, 0.7178], ["O", 0.4851, 0.4301, 0.4819], ["Zr", 0.0915, 0.1389, 0.5309], ["O", 0.3972, 0.9358, 0.7385], ["O", 0.2162, 0.2598, 0.4971], ["O", 0.7166, 0.2018, 0.4803], ["Zr", 0.8426, 0.3645, 0.5738], ["O", 0.2648, 0.4628, 0.9563], ["O", 0.561, 0.6422, 0.6311], ["O", 0.0181, 0.8216, 0.952], ["O", 0.5281, 0.004, 0.5793], ["O", 0.4629, 0.2899, 0.952], ["Ta", 0.1332, 0.2569, 0.7416], ["Ta", 0.209, 0.954, 0.7661], ["O", 0.0443, 0.4646, 0.5775], ["O", 0.8298, 0.5657, 0.7191], ["Ta", 0.3439, 0.8735, 0.671], ["O", 0.6204, 0.0313, 0.7309], ["O", 0.2572, 0.9626, 0.9541], ["O", 0.054, 0.8565, 0.7662], ["Zr", 0.3599, 0.0872, 0.5833], ["O", 0.4542, 0.4867, 0.6872], ["O", 0.6393, 0.4929, 0.79], ["Zr", 0.3751, 0.3082, 0.6709], ["O", 0.2906, 0.1356, 0.7569], ["O", 0.5498, 0.0154, 0.4863], ["O", 0.6847, 0.1191, 0.6479], ["O", 0.7694, 0.0062, 0.558], ["O", 0.7429, 0.3661, 0.8813], ["O", 0.0071, 0.7454, 0.5449], ["O", 0.3756, 0.8725, 0.4562], ["Zr", 0.3834, 0.5673, 0.6131], ["Ta", 0.227, 0.6849, 0.8368], ["O", 0.2876, 0.9147, 0.6148], ["O", 0.6269, 0.1303, 0.9857], ["Zr", 0.6316, 0.121, 0.5302], ["Ta", 0.8847, 0.3833, 0.9143], ["Zr", 0.3606, 0.3846, 0.9083], ["O", 0.6027, 0.6736, 0.7223], ["O", 0.4868, 0.7652, 0.9526], ["Ta", 0.1219, 0.17, 0.858], ["O", 0.6203, 0.8321, 0.7863], ["O", 0.269, 0.8224, 0.7984], ["Ta", 0.6893, 0.6167, 0.5797], ["O", 0.7046, 0.3625, 0.6961], ["O", 0.4517, 0.1992, 0.5405], ["O", 0.7546, 0.8523, 0.6611], ["O", 0.8018, 0.8591, 0.8734], ["O", 0.1145, 0.6184, 0.7135], ["O", 0.6334, 0.6217, 0.9912], ["O", 0.5185, 0.8951, 0.6648], ["Zr", 0.1735, 0.8471, 0.5591], ["O", 0.9295, 0.3093, 0.6293], ["O", 0.6279, 0.622, 0.4585], ["O", 0.9536, 0.2697, 0.9559], ["Zr", 0.9693, 0.6602, 0.7514], ["Zr", 0.1491, 0.8742, 0.9107], ["O", 0.2013, 0.921, 0.7027], ["Ta", 0.8822, 0.8672, 0.5353], ["Zr", 0.6423, 0.5368, 0.6789], ["O", 0.2455, 0.4637, 0.6502], ["Zr", 0.6732, 0.9567, 0.617], ["O", 0.754, 0.5117, 0.6237], ["O", 0.2366, 0.2347, 0.8932], ["O", 0.828, 0.0066, 0.8021], ["O", 0.8475, 0.0755, 0.7103], ["O", 0.8444, 0.8156, 0.7405], ["O", 0.8035, 0.4696, 0.9601], ["Ta", 0.8549, 0.9862, 0.9051], ["O", 0.5258, 0.0816, 0.811], ["O", 0.3012, 0.7614, 0.8945], ["O", 0.4869, 0.5368, 0.908], ["O", 0.1206, 0.1294, 0.9901], ["Ta", 0.28, 0.5582, 0.713], ["O", 0.2398, 0.6817, 0.5847], ["O", 0.9472, 0.242, 0.5414], ["O", 0.1047, 0.1104, 0.4566], ["Zr", 0.0595, 0.4549, 0.8353], ["O", 0.753, 0.7811, 0.5758], ["O", 0.4073, 0.6561, 0.8351], ["O", 0.1404, 0.2875, 0.809]]}, "structure_after_r2scan": {"lattice_angstrom": [[10.88, 0.0, 0.0], [0.0, 10.88, 0.0], [0.0, 0.0, 30.825]], "sites_fractional": [["Si", 0.0127, 0.02, 0.4348], ["Si", 0.2257, 0.2271, 0.4431], ["Si", 0.9836, 0.4749, 0.4393], ["Si", 0.2692, 0.778, 0.4468], ["Si", 0.4876, 0.9733, 0.4411], ["Si", 0.7751, 0.2742, 0.4392], ["Si", 0.5225, 0.5179, 0.4394], ["Si", 0.7268, 0.7214, 0.4418], ["Si", 0.1269, 0.3705, 0.397], ["Si", 0.3773, 0.1233, 0.4011], ["Si", 0.1294, 0.8741, 0.3979], ["Si", 0.3708, 0.6274, 0.4014], ["Si", 0.6299, 0.3786, 0.3962], ["Si", 0.8722, 0.13, 0.3942], ["Si", 0.6255, 0.8674, 0.397], ["Si", 0.8749, 0.6215, 0.3985], ["Si", 0.0018, 0.2506, 0.3513], ["Si", 0.2527, 0.0024, 0.3535], ["Si", 0.9996, 0.7497, 0.3543], ["Si", 0.2517, 0.5008, 0.3545], ["Si", 0.4995, 0.2504, 0.3546], ["Si", 0.7479, 0.997, 0.3531], ["Si", 0.4963, 0.7467, 0.3533], ["Si", 0.7523, 0.5014, 0.3517], ["Si", 0.125, 0.125, 0.3088], ["Si", 0.375, 0.375, 0.3088], ["Si", 0.125, 0.625, 0.3088], ["Si", 0.375, 0.875, 0.3088], ["Si", 0.625, 0.125, 0.3088], ["Si", 0.875, 0.375, 0.3088], ["Si", 0.625, 0.625, 0.3088], ["Si", 0.875, 0.875, 0.3088], ["Si", 0.0, 0.0, 0.2647], ["Si", 0.25, 0.25, 0.2647], ["Si", 0.0, 0.5, 0.2647], ["Si", 0.25, 0.75, 0.2647], ["Si", 0.5, 0.0, 0.2647], ["Si", 0.75, 0.25, 0.2647], ["Si", 0.5, 0.5, 0.2647], ["Si", 0.75, 0.75, 0.2647], ["Si", 0.125, 0.375, 0.2206], ["Si", 0.375, 0.125, 0.2206], ["Si", 0.125, 0.875, 0.2206], ["Si", 0.375, 0.625, 0.2206], ["Si", 0.625, 0.375, 0.2206], ["Si", 0.875, 0.125, 0.2206], ["Si", 0.625, 0.875, 0.2206], ["Si", 0.875, 0.625, 0.2206], ["Si", 0.0, 0.25, 0.1765], ["Si", 0.25, 0.0, 0.1765], ["Si", 0.0, 0.75, 0.1765], ["Si", 0.25, 0.5, 0.1765], ["Si", 0.5, 0.25, 0.1765], ["Si", 0.75, 0.0, 0.1765], ["Si", 0.5, 0.75, 0.1765], ["Si", 0.75, 0.5, 0.1765], ["Si", 0.125, 0.125, 0.1324], ["Si", 0.375, 0.375, 0.1324], ["Si", 0.125, 0.625, 0.1324], ["Si", 0.375, 0.875, 0.1324], ["Si", 0.625, 0.125, 0.1324], ["Si", 0.875, 0.375, 0.1324], ["Si", 0.625, 0.625, 0.1324], ["Si", 0.875, 0.875, 0.1324], ["Si", 0.9983, 0.999, 0.0891], ["Si", 0.2505, 0.2518, 0.0868], ["Si", 0.9982, 0.5019, 0.0878], ["Si", 0.2547, 0.7485, 0.0879], ["Si", 0.4968, 0.9997, 0.0871], ["Si", 0.7493, 0.2522, 0.0886], ["Si", 0.4997, 0.4972, 0.0871], ["Si", 0.7506, 0.7536, 0.0874], ["Si", 0.1202, 0.3765, 0.0431], ["Si", 0.3766, 0.1275, 0.0412], ["Si", 0.1295, 0.8788, 0.0463], ["Si", 0.3756, 0.621, 0.0417], ["Si", 0.6259, 0.3724, 0.0423], ["Si", 0.8726, 0.125, 0.0457], ["Si", 0.6211, 0.874, 0.0424], ["Si", 0.8809, 0.6344, 0.0427], ["Si", 0.0157, 0.2261, 0.0015], ["Si", 0.2263, 0.0221, 0.0005], ["Si", 0.0313, 0.741, 0.9999], ["Si", 0.2239, 0.5199, 0.9993], ["Si", 0.5212, 0.2301, 0.9963], ["Si", 0.7262, 0.025, 0.0027], ["Si", 0.5282, 0.7188, 0.9992], ["Si", 0.7403, 0.5187, 0.0033], ["Ta", 0.4775, 0.7089, 0.8904], ["Ta", 0.4615, 0.0846, 0.7518], ["O", 0.1723, 0.2443, 0.6741], ["O", 0.7931, 0.7808, 0.4854], ["O", 0.5393, 0.8628, 0.8716], ["O", 0.7138, 0.2454, 0.571], ["O", 0.3703, 0.6137, 0.7522], ["O", 0.4118, 0.3593, 0.6078], ["O", 0.0938, 0.7788, 0.8589], ["O", 0.0384, 0.9757, 0.5541], ["Zr", 0.6565, 0.9484, 0.8329], ["Zr", 0.5405, 0.6494, 0.7854], ["O", 0.9487, 0.9638, 0.4787], ["Zr", 0.6004, 0.4488, 0.8556], ["O", 0.0607, 0.0812, 0.7473], ["O", 0.0311, 0.0253, 0.8912], ["Zr", 0.7967, 0.4021, 0.7525], ["O", 0.6145, 0.6395, 0.8507], ["O", 0.8815, 0.3725, 0.4544], ["O", 0.9085, 0.5041, 0.7922], ["O", 0.759, 0.4999, 0.5375], ["Ta", 0.913, 0.9687, 0.7498], ["O", 0.9819, 0.2785, 0.8665], ["O", 0.2121, 0.2032, 0.5821], ["O", 0.4913, 0.5353, 0.5542], ["O", 0.2469, 0.4579, 0.5575], ["O", 0.1044, 0.6092, 0.7953], ["Zr", 0.6574, 0.8364, 0.7118], ["O", 0.2539, 0.3867, 0.7319], ["O", 0.7988, 0.969, 0.9602], ["O", 0.2123, 0.7519, 0.4958], ["Zr", 0.3938, 0.3676, 0.5317], ["O", 0.3248, 0.6962, 0.6663], ["O", 0.7449, 0.0809, 0.8771], ["O", 0.7521, 0.2257, 0.7556], ["O", 0.1287, 0.6322, 0.9866], ["O", 0.9686, 0.5051, 0.8875], ["Ta", 0.6945, 0.1703, 0.6989], ["O", 0.2137, 0.5117, 0.8581], ["O", 0.982, 0.3304, 0.7336], ["O", 0.4597, 0.3437, 0.8528], ["Zr", 0.1057, 0.3436, 0.6126], ["O", 0.2672, 0.0089, 0.5341], ["O", 0.1794, 0.0336, 0.8197], ["O", 0.0522, 0.5284, 0.4821], ["O", 0.3851, 0.1197, 0.6474], ["Zr", 0.1097, 0.581, 0.5398], ["O", 0.5085, 0.2203, 0.7138], ["O", 0.4577, 0.4329, 0.4765], ["Zr", 0.1132, 0.1412, 0.531], ["O", 0.3961, 0.9278, 0.7337], ["O", 0.2526, 0.2681, 0.4938], ["O", 0.7222, 0.2101, 0.4822], ["Zr", 0.8424, 0.3637, 0.5783], ["O", 0.2628, 0.4574, 0.954], ["O", 0.5453, 0.6266, 0.6255], ["O", 0.0152, 0.813, 0.9522], ["O", 0.5359, 0.9926, 0.5753], ["O", 0.4622, 0.2823, 0.9514], ["Ta", 0.1273, 0.2501, 0.735], ["Ta", 0.2053, 0.9482, 0.761], ["O", 0.0123, 0.4898, 0.5815], ["O", 0.8214, 0.5559, 0.7148], ["Ta", 0.3444, 0.8685, 0.6676], ["O", 0.6155, 0.0218, 0.7264], ["O", 0.258, 0.9575, 0.954], ["O", 0.0516, 0.8509, 0.7603], ["Zr", 0.3758, 0.0832, 0.5841], ["O", 0.4472, 0.4744, 0.6817], ["O", 0.6366, 0.4793, 0.7872], ["Zr", 0.3664, 0.2956, 0.6673], ["O", 0.2881, 0.1287, 0.7509], ["O", 0.5609, 0.0166, 0.4833], ["O", 0.6851, 0.0898, 0.6441], ["O", 0.7792, 0.9832, 0.5553], ["O", 0.7413, 0.3566, 0.8808], ["O", 0.0054, 0.7502, 0.546], ["O", 0.3805, 0.8751, 0.4557], ["Zr", 0.3682, 0.5569, 0.6095], ["Ta", 0.2213, 0.6845, 0.8345], ["O", 0.2949, 0.9099, 0.6106], ["O", 0.6275, 0.1267, 0.9842], ["Zr", 0.6412, 0.1187, 0.5304], ["Ta", 0.8835, 0.3784, 0.9133], ["Zr", 0.3609, 0.3727, 0.9079], ["O", 0.5947, 0.6641, 0.7186], ["O", 0.4873, 0.7566, 0.9503], ["Ta", 0.1181, 0.1636, 0.854], ["O", 0.6177, 0.8199, 0.7833], ["O", 0.265, 0.8166, 0.7934], ["Ta", 0.657, 0.5935, 0.5718], ["O", 0.6972, 0.3518, 0.6895], ["O", 0.4689, 0.2015, 0.5414], ["O", 0.7519, 0.8222, 0.6583], ["O", 0.7989, 0.8511, 0.8719], ["O", 0.1096, 0.6125, 0.7118], ["O", 0.6363, 0.6183, 0.9888], ["O", 0.521, 0.8786, 0.6609], ["Zr", 0.1876, 0.8527, 0.5541], ["O", 0.9421, 0.3115, 0.6318], ["O", 0.6207, 0.6227, 0.459], ["O", 0.9542, 0.2654, 0.9548], ["Zr", 0.9632, 0.6517, 0.748], ["Zr", 0.1486, 0.8663, 0.9127], ["O", 0.1997, 0.9162, 0.6975], ["Ta", 0.8869, 0.8704, 0.5266], ["Zr", 0.6348, 0.5282, 0.6746], ["O", 0.232, 0.4662, 0.6484], ["Zr", 0.6728, 0.923, 0.6128], ["O", 0.7369, 0.5014, 0.6181], ["O", 0.2369, 0.2271, 0.8879], ["O", 0.8242, 0.9964, 0.7981], ["O", 0.8418, 0.0568, 0.7047], ["O", 0.8407, 0.8057, 0.7378], ["O", 0.8047, 0.4662, 0.9589], ["Ta", 0.8544, 0.9799, 0.9026], ["O", 0.5236, 0.0694, 0.8069], ["O", 0.2984, 0.7517, 0.8933], ["O", 0.4845, 0.5272, 0.9052], ["O", 0.121, 0.1253, 0.9884], ["Ta", 0.2734, 0.5507, 0.709], ["O", 0.2401, 0.6828, 0.5795], ["O", 0.9912, 0.2625, 0.5489], ["O", 0.1125, 0.123, 0.458], ["Zr", 0.0562, 0.4485, 0.8323], ["O", 0.7208, 0.7551, 0.5705], ["O", 0.4024, 0.6571, 0.8319], ["O", 0.1297, 0.281, 0.8038]]}, "definitions": "The barrier for holes is the channel's valence edge less the insulator's, and that for electrons is the insulator's conduction edge less the channel's. By our own rule, the glass's valence edge passes over one filled level for every 20 anions, which in oxides usually puts it 0.2 to 0.7 eV under the highest, and with nitrogen can put it further. Its conduction edge passes over up to as many empty levels that are spread over fewer than ten atoms.", "run_times": ["r²SCAN and HSE06 on the channel's crystal in our DFT code (8 atoms): 26 s on 16 vCPUs (Intel Xeon).", "melt, quench and vibrations of the glass with PET-MAD, 6 runs (96 atoms): 2,016 to 2,925 s each on 4 vCPUs (AMD EPYC).", "r²SCAN relaxation of the glass in our DFT code, 6 runs (96 atoms): 234 to 653 s each on 16 vCPUs (AMD EPYC, Intel Xeon).", "levels of the glass in our DFT code, once with HSE06 and twice with dielectric-dependent PBE0, 6 runs (96 atoms): 194 to 673 s each on 16 vCPUs (AMD EPYC, Intel Xeon).", "melt and quench of the insulator on the channel with PET-MAD, 10 runs (216 atoms): 495 to 1,370 s each on 16 vCPUs (AMD EPYC, Intel Xeon).", "r²SCAN relaxation of the stack in our DFT code, 10 runs (216 atoms): 96 to 228 s each on 16 vCPUs (AMD EPYC, Intel Xeon)."]}